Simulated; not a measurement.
{"formula": "AgBiF4", "space_group": "P4/mmm", "property": "Seebeck coefficient against doping and temperature", "of": {"carriers": "holes"}, "method": {"name": "Boltzmann equation at a constant relaxation time, on HSE06's bands with spin–orbit coupling, as our own script fitted them to its levels and r²SCAN's", "program": "The DFT code and BoltzTraP2 26.3.1", "known_error": "In our only tests with gaps over 1 eV in r²SCAN, on three oxides and TiCoSb, whose gaps reach 2.2 eV, it fell short of all 14 measured coefficients, typically by a third."}, "notes": ["BoltzTraP2 interpolated the bands from 88 k-points that symmetry leaves distinct, and misses further points near the edges by about 1 meV.", "Each mass is that of one parabolic band with as many holes and the same conductivity or Seebeck coefficient.", "The values without an axis are for grains of all orientations side by side.", "While one sign of carrier conducts, the coefficient depends on how the relaxation time changes with energy, and not on its length. The second set of values has scattering in proportion to the density of states, which in doped crystals missed measurements by more, nearly always falling short, and sometimes had the wrong sign.", "Doping only moves the Fermi level in the static crystal's bands, which is crude at 10²¹ per cm³. Phonon drag and polarons are left out, and whether the crystal can be so doped or so heated isn't calculated.", "The remaining notes are on the crystal's structure and ground state.", "r²SCAN puts Cu's and Ag's filled d levels too high, so such a compound's gap is typically 1 to 2 eV too narrow, and can close.", "With spin–orbit coupling a gap in r²SCAN is usually too narrow, so it needn't be nearer the real one than the gap without."], "caution": "Some of these results are doubtful; see the notes after them.", "values": {"net_doping_per_cm3": [1e+18, 1e+19, 1e+20, 1e+21], "seebeck_coefficient_microvolt_per_K": {"300 K": [804, 606, 410, 224], "600 K": [874, 676, 478, 280], "900 K": [905, 707, 508, 310]}, "seebeck_coefficient_with_scattering_by_density_of_states_microvolt_per_K": {"300 K": [710, 512, 317, 144], "600 K": [836, 638, 440, 249], "900 K": [883, 686, 487, 291]}, "seebeck_coefficient_by_axis_microvolt_per_K": {"a": {"300 K": [823, 625, 428, 242], "600 K": [879, 681, 482, 283], "900 K": [898, 700, 501, 302]}, "c": {"300 K": [757, 558, 361, 170], "600 K": [856, 658, 460, 266], "900 K": [933, 735, 537, 342]}}, "conductivity_over_relaxation_time_1e18_per_ohm_m_s": {"300 K": [0.0018, 0.018, 0.17, 1.6], "600 K": [0.0012, 0.012, 0.12, 1.1], "900 K": [0.00091, 0.0091, 0.09, 0.88]}, "conductivity_over_relaxation_time_by_axis_1e18_per_ohm_m_s": {"a": {"300 K": [0.0019, 0.019, 0.19, 1.8], "600 K": [0.0014, 0.014, 0.14, 1.4], "900 K": [0.0011, 0.011, 0.11, 1.1]}, "c": {"300 K": [0.0015, 0.015, 0.14, 1.2], "600 K": [0.0007, 0.007, 0.069, 0.64], "900 K": [0.00056, 0.0056, 0.055, 0.54]}}, "fermi_level_below_the_valence_band_top_eV": {"300 K": [-0.18, -0.12, -0.06, 0.01], "600 K": [-0.42, -0.3, -0.18, -0.06], "900 K": [-0.68, -0.5, -0.32, -0.14]}, "conductivity_mass_in_electron_masses": {"300 K": [16, 16, 16, 18], "600 K": [24, 24, 24, 25], "900 K": [31, 31, 31, 32]}, "seebeck_mass_in_electron_masses": {"300 K": [11, 11, 11, 12], "600 K": [9.6, 9.6, 9.5, 9.3], "900 K": [8.1, 8.1, 8.1, 7.9]}, "highest_power_factor_over_relaxation_time_1e10_W_per_m_K2_s": {"300 K": 8.0, "600 K": 8.8, "900 K": 8.5}, "doping_at_that_power_factor_per_cm3": {"300 K": 1e+21, "600 K": 1e+21, "900 K": 1e+21}, "seebeck_coefficient_at_that_power_factor_microvolt_per_K": {"300 K": 224, "600 K": 280, "900 K": 310}, "gap_of_these_bands_eV": 3.27}, "structure": {"cell": {"a": 3.957, "c": 5.816}, "sites": [["Ag", "1a", 0, 0, 0], ["Bi", "1d", 0.5, 0.5, 0.5], ["F", "4i", 0, 0.5, 0.2734]], "relaxed_in": "r²SCAN", "starting_structure": "a calculated one, made by putting other elements into a structure from the Materials Project or the Crystallography Open Database and relaxing it with the learned potential PET-OMat"}, "ground_state": {"method": "r²SCAN", "program": "dft", "energy_above_hull_meV_per_atom": 19, "magnetic_order": "none"}, "notes_on_the_results": {"notes": ["The holes are so heavy that they may hop rather than move in bands, which the calculation assumes.", "The bands are r²SCAN's, corrected by a fit to HSE06's own levels at 63 k-points. Near the edges the fit misses a point that is left out of it by about 2 meV, on average.", "The bands have a gap of 3.27 eV, against a gap of 1.92 eV in r²SCAN with spin–orbit coupling.", "Within 0.3 eV of their top, the valence bands have maxima at Γ (one valley), at Γ (one valley, 0.18 eV lower), at M (one valley, 0.21 eV lower) and at Z (one valley, 0.28 eV lower). Valleys with a barrier of under 15 meV between them count as one.", "The highest power factor is sought among the dopings of 10¹⁷ to 10²¹ per cm³ that give the coefficient the carriers' own sign, and leave the Fermi level within 0.5 eV of the gap. At 300, 600 and 900 K it is still rising at one of those limits."]}, "run_times": {"this_property": ["r²SCAN+SOC single point with band energies, 4 runs (6 atoms, 96 k-points): from 8 s (bands at 15 k-points) to 17 s (bands at 55 k-points) on 4 vCPUs (AMD EPYC), summing to 48 s.", "Gaussian-process model of a hybrid's correction to the bands, 3 runs: 1 to 2 s each on 4 vCPUs (AMD EPYC), summing to 4 s.", "HSE06+SOC single point with band energies, 2 runs (6 atoms, 64 k-points, light settings): 31 s (bands at 20 k-points) and 32 s (bands at 28 k-points) on 16 vCPUs (AMD EPYC).", "BoltzTraP2, band interpolation and Boltzmann transport (6 atoms, 6 bands, 88 irreducible k-points): 7 s on 4 vCPUs (AMD EPYC).", "BoltzTraP2, band interpolation and search for valleys (6 atoms, 6 bands, 88 irreducible k-points): 3 s on 4 vCPUs (AMD EPYC).", "Together these used 21 vCPU-minutes."]}}